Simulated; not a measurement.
{"formula": "BiCrBr6", "space_group": "C2", "property": "magnetic ground state among collinear orders", "method": {"name": "r²SCAN+U+rVV10 (U = 1 eV on Cr)", "program": "dft", "known_error": "On oxides and halides with a U in our tests, it told rightly whether a magnet has a net moment or is an antiferromagnet in 158 of 184, missed measured ordered moments by 0.3 μB on average, and gave an order to 10 of 11 that really have none. Its competing phases and elements may have used any of our builds. Put on one zero, their energies agreed within 0.13 meV per atom in nine of ten, but about one magnetic run in fifty ended in another state."}, "notes": ["The moments are spins alone, and a site's is that within a sphere whose radius is about 0.4 of its atom's shortest bond.", "The values with spin–orbit coupling rest on a further run, with no atom moved and the spins started along c. All the others leave it out.", "In our tests on five chlorides and bromides, the gap in r²SCAN with a U was up to 1.5 eV too narrow."], "caution": "Some of these results are doubtful; see the notes after them.", "structure": {"cell": {"a": 6.803, "b": 11.823, "c": 6.595, "beta": 109.9}, "sites": [["Bi", "2a", 0, 0, 0], ["Cr", "2a", 0, 0.3323, 0], ["Br", "4c", 0.2222, 0.3289, 0.7623], ["Br", "4c", 0.2317, 0.1852, 0.2481], ["Br", "4c", 0.2248, 0.4828, 0.245]], "relaxed_in": "r²SCAN+U+rVV10 (U = 1 eV on Cr)", "starting_structure": "a calculated one from the Open Quantum Materials Database"}, "values": {"magnetic_order": "ferromagnetic", "kind_of_order_is_decided_in_this_method": false, "net_moment_μB_per_formula_unit": 3.0, "magnetisation_T": 0.14, "site_moments_μB": {"Cr": 2.9}, "with_spin_orbit": {"sizes_of_spin_moments_μB": {"Cr": 2.9}, "net_spin_moment_μB_per_formula_unit": 3.0}, "without_it_on_the_same_k_points": {"sizes_of_spin_moments_μB": {"Cr": 2.9}, "net_spin_moment_μB_per_formula_unit": 3.0}, "list_of_orders": [{"order": "spins opposed in none of the Cr–Cr pairs at 6.60 Å, all at 6.80 Å and half at 6.82 Å", "energy_meV_per_magnetic_atom": -0.3}, {"order": "parallel spins", "energy_meV_per_magnetic_atom": 0}, {"order": "spins opposed in none of the Cr–Cr pairs at 6.60 Å, none at 6.80 Å and all at 6.82 Å", "energy_meV_per_magnetic_atom": 0.0}, {"order": "spins opposed in all of the Cr–Cr pairs at 6.60 Å, none at 6.80 Å and all at 6.82 Å", "energy_meV_per_magnetic_atom": 0.1}]}, "ground_state": {"method": "r²SCAN+U+rVV10", "program": "dft", "energy_above_hull_meV_per_atom": 20}, "notes_on_the_results": {"notes": ["By their coarse meshes of k-points, the list's energies can be several meV off.", "The lowest orders that were compared lie within 1 meV per magnetic atom of each other, so in this method the crystal would order only below about 10 K, if at all, unless other pairs of spins couple more strongly.", "The magnetic order is undecided, since the lowest states are too close to rank with confidence. One of them has opposed spins and no net moment, and the values are for another.", "No state is clearly lower than this one, of those found from seven collinear starts. The list's distances and energies, per Cr, are from rougher runs with fewer k-points, on the structure relaxed from parallel spins. With the full k-points, and relaxed only where that promised a gain, the best other state lies 0.3 meV per Cr lower. That is so slight that parallel spins are shown by convention. The gap depends on the order: in r²SCAN+U+rVV10 and on the same k-points, another state, with opposed spins and no net moment, has a gap that is 0.23 eV wider. The list leaves out further states, from +0.3 up."]}}